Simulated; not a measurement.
{"formula": "RbPaF6", "space_group": "Cmme", "property": "infrared spectrum", "method": {"name": "r²SCAN+rVV10, from the harmonic vibrations at Γ and the Born charges, with the response to a field in r²SCAN", "program": "dft", "known_error": "In our tests of r²SCAN on 200 measured infrared and Raman lines of 41 crystals, half of the frequencies were within 1.6% and nine in ten within 7%, soft ones worst, but no intensity was compared with a measurement."}, "notes": ["By symmetry, the optical modes are 6Ag + 4B1g + 5B2g + 6B3g, seen in Raman spectra alone; 7B1u + 6B2u + 6B3u, seen in infrared spectra alone; and 5Au, seen in neither.", "Only a few kinds of bond are examined in naming a mode's motion, so it may also stretch others.", "The lines are at their harmonic, transverse frequencies, and a negative one is imaginary. Stability away from Γ wasn't calculated. Intensities are areas, averaged over directions and for a mole of the formula as it's written. A relative one has the largest as 100, and is null where symmetry forbids the line. Brackets give the direction of the field that is absorbed. Only the main shares of the kinetic energy are given.", "The values leave out spin–orbit coupling.", "The remaining notes are on the crystal's structure and ground state.", "Few compounds of Pa have been made, so a missing competing phase is likelier than usual.", "Where empty 5f levels set the gap, that in r²SCAN+rVV10 can be far narrower than a hybrid functional's, and we haven't tested it against measurement.", "With spin–orbit coupling a gap in r²SCAN+rVV10 is usually too narrow, so it needn't be nearer the real one than the gap without."], "caution": "Some of these results are doubtful; see the notes after them.", "values": {"infrared_active_lines": 19, "strongest_line_cm-1": null, "as_calculated_for_the_unstable_structure": {"strongest_line_cm-1": 165, "its_intensity_km_per_mol": 491, "total_intensity_km_per_mol": 1869, "highest_polar_longitudinal_frequency_cm-1": 580, "lines": [{"frequency_cm-1": -82, "symmetry": "B2u (∥ b)", "relative_intensity": 0, "raman_active": false, "kinetic_energy": "F 100%"}, {"frequency_cm-1": 13, "symmetry": "B3g", "relative_intensity": null, "raman_active": true, "kinetic_energy": "Rb 66%, F 34%"}, {"frequency_cm-1": 15, "symmetry": "B2u (∥ b)", "relative_intensity": 0, "raman_active": false, "kinetic_energy": "Rb 74%, Pa 19%"}, {"frequency_cm-1": 49, "symmetry": "Ag", "relative_intensity": null, "raman_active": true, "kinetic_energy": "F 83%, Rb 17%"}, {"frequency_cm-1": 57, "symmetry": "Au", "relative_intensity": null, "raman_active": false, "kinetic_energy": "Pa 77%, F 23%"}, {"frequency_cm-1": 59, "symmetry": "B3g", "relative_intensity": null, "raman_active": true, "kinetic_energy": "F 67%, Rb 33%"}, {"frequency_cm-1": 81, "symmetry": "B3u (∥ a)", "relative_intensity": 0, "raman_active": false, "kinetic_energy": "Rb 78%, Pa 19%"}, {"frequency_cm-1": 81, "symmetry": "B1g", "relative_intensity": null, "raman_active": true, "kinetic_energy": "F 100%"}, {"frequency_cm-1": 96, "symmetry": "B3u (∥ a)", "relative_intensity": 0, "raman_active": false, "kinetic_energy": "Pa 76%, F 24%"}, {"frequency_cm-1": 101, "symmetry": "B2g", "relative_intensity": null, "raman_active": true, "kinetic_energy": "Rb 99%"}, {"frequency_cm-1": 101, "symmetry": "Ag", "relative_intensity": null, "raman_active": true, "kinetic_energy": "Rb 83%, F 17%"}, {"frequency_cm-1": 107, "symmetry": "B1u (∥ c)", "relative_intensity": 11, "raman_active": false, "kinetic_energy": "Rb 78%"}, {"frequency_cm-1": 127, "symmetry": "Au", "relative_intensity": null, "raman_active": false, "kinetic_energy": "F 89%"}, {"frequency_cm-1": 128, "symmetry": "B2u (∥ b)", "relative_intensity": 3, "raman_active": false, "kinetic_energy": "F 92%"}, {"frequency_cm-1": 134, "symmetry": "B1g", "relative_intensity": null, "raman_active": true, "kinetic_energy": "F 100%"}, {"frequency_cm-1": 159, "symmetry": "B1u (∥ c)", "relative_intensity": 0, "raman_active": false, "kinetic_energy": "Pa 61%, F 39%"}, {"frequency_cm-1": 165, "symmetry": "B3u (∥ a)", "relative_intensity": 100, "raman_active": false, "kinetic_energy": "F 72%, Pa 26%"}, {"frequency_cm-1": 167, "symmetry": "B3g", "relative_intensity": null, "raman_active": true, "kinetic_energy": "F 100%"}, {"frequency_cm-1": 170, "symmetry": "Au", "relative_intensity": null, "raman_active": false, "kinetic_energy": "F 100%"}, {"frequency_cm-1": 192, "symmetry": "B3g", "relative_intensity": null, "raman_active": true, "kinetic_energy": "F 100%"}, {"frequency_cm-1": 198, "symmetry": "B2g", "relative_intensity": null, "raman_active": true, "kinetic_energy": "F 100%"}, {"frequency_cm-1": 238, "symmetry": "B1u (∥ c)", "relative_intensity": 1, "raman_active": false, "kinetic_energy": "F 68%, Pa 32%"}, {"frequency_cm-1": 242, "symmetry": "B2g", "relative_intensity": null, "raman_active": true, "kinetic_energy": "F 100%"}, {"frequency_cm-1": 246, "symmetry": "B1u (∥ c)", "relative_intensity": 8, "raman_active": false, "kinetic_energy": "F 80%, Pa 19%"}, {"frequency_cm-1": 252, "symmetry": "B2u (∥ b)", "relative_intensity": 0, "raman_active": false, "kinetic_energy": "F 98%"}, {"frequency_cm-1": 268, "symmetry": "B3u (∥ a)", "relative_intensity": 2, "raman_active": false, "kinetic_energy": "F 92%"}, {"frequency_cm-1": 281, "symmetry": "B1u (∥ c)", "relative_intensity": 13, "raman_active": false, "kinetic_energy": "F 95%"}, {"frequency_cm-1": 290, "symmetry": "Ag", "relative_intensity": null, "raman_active": true, "kinetic_energy": "F 100%"}, {"frequency_cm-1": 296, "symmetry": "B2u (∥ b)", "relative_intensity": 9, "raman_active": false, "kinetic_energy": "F 90%", "motion": "stretches Pa–F"}, {"frequency_cm-1": 296, "symmetry": "Ag", "relative_intensity": null, "raman_active": true, "kinetic_energy": "F 100%"}, {"frequency_cm-1": 298, "symmetry": "B3g", "relative_intensity": null, "raman_active": true, "kinetic_energy": "F 100%"}, {"frequency_cm-1": 304, "symmetry": "Au", "relative_intensity": null, "raman_active": false, "kinetic_energy": "F 100%", "motion": "stretches Pa–F"}, {"frequency_cm-1": 328, "symmetry": "B3u (∥ a)", "relative_intensity": 75, "raman_active": false, "kinetic_energy": "F 98%", "motion": "stretches Pa–F"}, {"frequency_cm-1": 333, "symmetry": "B1g", "relative_intensity": null, "raman_active": true, "kinetic_energy": "F 100%", "motion": "stretches Pa–F"}, {"frequency_cm-1": 380, "symmetry": "B2g", "relative_intensity": null, "raman_active": true, "kinetic_energy": "F 100%", "motion": "stretches Pa–F"}, {"frequency_cm-1": 412, "symmetry": "B3g", "relative_intensity": null, "raman_active": true, "kinetic_energy": "F 100%", "motion": "stretches Pa–F"}, {"frequency_cm-1": 429, "symmetry": "B1g", "relative_intensity": null, "raman_active": true, "kinetic_energy": "F 100%", "motion": "stretches Pa–F"}, {"frequency_cm-1": 432, "symmetry": "B1u (∥ c)", "relative_intensity": 0, "raman_active": false, "kinetic_energy": "F 96%", "motion": "stretches Pa–F"}, {"frequency_cm-1": 442, "symmetry": "Ag", "relative_intensity": null, "raman_active": true, "kinetic_energy": "F 100%", "motion": "stretches Pa–F"}, {"frequency_cm-1": 452, "symmetry": "B2u (∥ b)", "relative_intensity": 57, "raman_active": false, "kinetic_energy": "F 86%", "motion": "stretches Pa–F"}, {"frequency_cm-1": 474, "symmetry": "B3u (∥ a)", "relative_intensity": 2, "raman_active": false, "kinetic_energy": "F 84%, Pa 16%", "motion": "stretches Pa–F"}, {"frequency_cm-1": 475, "symmetry": "Au", "relative_intensity": null, "raman_active": false, "kinetic_energy": "F 89%", "motion": "stretches Pa–F"}, {"frequency_cm-1": 506, "symmetry": "B1u (∥ c)", "relative_intensity": 97, "raman_active": false, "kinetic_energy": "F 83%, Pa 16%", "motion": "stretches Pa–F"}, {"frequency_cm-1": 559, "symmetry": "Ag", "relative_intensity": null, "raman_active": true, "kinetic_energy": "F 100%", "motion": "stretches Pa–F"}, {"frequency_cm-1": 566, "symmetry": "B2g", "relative_intensity": null, "raman_active": true, "kinetic_energy": "F 100%", "motion": "stretches Pa–F"}]}}, "structure": {"cell": {"a": 7.912, "b": 10.804, "c": 6.902}, "sites": [["Rb", "4g", 0, 0.25, 0.4826], ["Pa", "4e", 0.25, 0.25, 0], ["F", "8m", 0, 0.1406, 0.0379], ["F", "16o", 0.2239, 0.1341, 0.7552]], "relaxed_in": "r²SCAN+rVV10", "starting_structure": "a calculated one from the Materials Project"}, "ground_state": {"method": "r²SCAN+rVV10", "program": "dft", "energy_above_hull_meV_per_atom": 123, "magnetic_order": "none"}, "notes_on_the_results": {"notes": ["The second strongest line, at 506 cm⁻¹, is 97% as strong as the strongest, so a small error could make them change places. No line or strength counts as a value, since the structure is unstable.", "The Born charges, as means over directions and each element's atoms, are 1.23 for Rb, 5.21 for Pa and −1.07 for F. A line's dipole needn't follow from the mean Born charges, since their principal values run from 0.87 to 1.55 for Rb, from 4.12 to 6.32 for Pa and from −2.40 to −0.49 for F.", "An imaginary frequency means that in r²SCAN+rVV10 the crystal would distort along that vibration. Moving the atoms along the vibration at 82i cm⁻¹ would lower the space group to Aem2.", "The remaining notes are on the crystal's structure and ground state.", "The crystal lies 123 meV per atom above another structure of this formula, one from our own calculations in space group Cmme too but with its atoms arranged differently."]}, "run_times": {"this_property": ["r²SCAN+rVV10 finite-difference Γ-point phonons with their ground state (16 atoms, 36 k-points): 24 min on 16 vCPUs (Intel Xeon).", "r²SCAN DFPT permittivity and Born charges with their ground state (16 atoms, 36 k-points): 83 s on 16 vCPUs (AMD EPYC).", "Together these used 6.6 vCPU-hours."]}}